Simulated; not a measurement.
{"formula": "Sr2ScSbO6", "space_group": "C2/m", "property": "relaxed structure and formation energy", "method": {"name": "r²SCAN", "program": "dft", "known_error": "On oxides and halides in our tests, it missed measured formation enthalpies by 0.07 eV per atom and volumes by 1% on average. Its competing phases and elements may have used any of our builds. Put on one zero, their energies agreed within 0.13 meV per atom in nine of ten, but about one magnetic run in fifty ended in another state."}, "notes": ["A learned potential took the relaxation's first steps, and DFT finished it. No distortion of lower symmetry was looked for, except any that an order of spins or orbitals brings, so the crystal may be unstable against one.", "The values with spin–orbit coupling rest on a further run, with no atom moved. All the others leave it out.", "The hull is built from a list of measured and predicted phases of these elements, in the same method. Most of those were relaxed by a learned potential and then loosely by DFT, which in a few left the potential's cell as it was.", "In our tests the cohesive energies of 22 transition metals missed by 0.4 eV per atom on average, and a compound carries its elements' errors in proportion.", "A label such as O1 counts that element's sites, in the structure's order.", "The gap in r²SCAN is typically 20 to 30% too narrow, by our tests."], "structure": {"cell": {"a": 9.837, "b": 5.686, "c": 5.719, "beta": 125.42}, "sites": [["Sr", "4i", 0.2495, 0, 0.7449], ["Sc", "2a", 0, 0, 0], ["Sb", "2d", 0, 0.5, 0.5], ["O", "4i", 0.2569, 0, 0.1962], ["O", "8j", 0.0323, 0.2556, 0.2897]], "relaxed_in": "r²SCAN", "before_relaxation": {"source": "a calculated one from the Open Quantum Materials Database", "space_group": "C2/m", "cell": {"a": 9.855, "b": 5.699, "c": 5.733, "beta": 125.37}, "sites": [["Sr", "4i", 0.2494, 0, 0.7451], ["Sc", "2a", 0, 0, 0], ["Sb", "2d", 0, 0.5, 0.5], ["O", "4i", 0.2562, 0, 0.1925], ["O", "8j", 0.0344, 0.2551, 0.2906]]}}, "values": {"formation_energy_eV_per_atom": -2.964, "energy_above_hull_meV_per_atom": 0, "cohesive_energy_eV_per_atom": 5.68, "band_gap_eV": 4.45, "gap_is_direct": true, "least_direct_gap_eV": 4.45, "density_g_per_cm3": 5.58, "volume_Å3_per_atom": 13.03, "magnetic_order": "none", "formation_energy_with_spin_orbit_eV_per_atom": -2.96, "band_gap_with_spin_orbit_eV": 4.45, "least_direct_gap_with_spin_orbit_eV": 4.45, "dimensions_of_bonding": 3, "is_polar": false, "nearest_neighbours_Å": {"Sb–O": 1.98, "Sc–O": 2.09, "Sr–O": 2.54}, "neighbours": {"Sr": "11 O at 2.54 to 3.05 Å [1 more O at 3.18 Å]", "Sc": "6 O at 2.09 Å [ScO₆ octahedron]", "Sb": "6 O at 1.98 Å [SbO₆ octahedron]", "O1": "1 Sb at 1.98 Å, 1 Sc at 2.09 Å (Sb–O–Sc 160°) and 3 Sr (1 at 2.54 and 2 at 2.87 Å)", "O2": "1 Sb at 1.98 Å, 1 Sc at 2.09 Å (Sb–O–Sc 165°) and 4 Sr (2 at 2.65 to 2.66 and 2 at 3.03 to 3.05 Å)"}, "shortest_distances_of_other_pairs_Å": {"Sr–Sb": 3.47, "Sr–Sc": 3.47, "Sr–Sr": 4.0}, "lowest_mixture_of_other_formulas": [{"formula": "Sr2Sb2O7", "space_group": "Imma", "share_of_atoms": 0.412, "formation_energy_eV_per_atom": -2.335, "structure_is_from": "the Materials Project"}, {"formula": "SrSc2O4", "space_group": "Pnma", "share_of_atoms": 0.35, "formation_energy_eV_per_atom": -3.647, "structure_is_from": "the Materials Project"}, {"formula": "Sr6Sb2O11", "space_group": "P1", "share_of_atoms": 0.237, "formation_energy_eV_per_atom": -2.655, "structure_is_by_analogy": true}], "energy_above_that_mixture_meV_per_atom": -94}, "measured": ["Measured on Sr2ScSbO6 (tetragonal): density 5.49 g/cm³."], "notes_on_the_results": {"notes": ["Through its 11 O, Sr shares faces with 4 Sr, 3 Sc and 3 Sb, edges with 2 Sr, 1 Sc and 1 Sb, and corners with 10 Sr. Through its 6 O, Sc shares faces with 6 Sr, edges with 2 Sr, and corners with 6 Sb. Through its 6 O, Sb shares faces with 6 Sr, edges with 2 Sr, and corners with 6 Sc.", "The formation energy is relative to fcc Sr (ferromagnetic in r²SCAN, unlike the real metal; the moments lower that metal by about 8 meV per Sr atom), hcp Sc (ferromagnetic in r²SCAN, unlike the real metal; the moments lower that metal by about 40 meV per Sc atom), rhombohedral Sb and O₂ molecules.", "Another structure of this formula, one from the Materials Project in space group P2_1/c, lies 1 meV per atom below the crystal, which counts as a tie, and has nearly the same volume.", "No moments survive from a start with parallel spins.", "The band gap is direct, at the zone-boundary point k = (1, 0, 0). Here k is in the reciprocal axes of the conventional cell."]}, "run_times": {"relaxation_and_ground_state": ["The learned potential PET-MAD, first guess at the structure, which DFT may not use (10 atoms): 10 s on 4 vCPUs (AMD EPYC).", "r²SCAN single point, 3 runs (10 atoms): from 9 s (48 k-points) to 14 s (300 k-points) on 4 vCPUs (AMD EPYC), summing to 37 s.", "r²SCAN relaxation (10 atoms, 4×4×4 k-mesh, 4 steps): 11 s on 4 vCPUs (AMD EPYC).", "r²SCAN single point with band energies, 2 runs (10 atoms, 4×4×4 k-mesh): 8 s (bands at 16 k-points) and 15 s (bands at 134 k-points) on 4 vCPUs (AMD EPYC).", "r²SCAN+SOC single point with band energies (10 atoms, 48 k-points, bands at 10 k-points): 7 s on 16 vCPUs (AMD EPYC).", "Together these used 7.3 vCPU-minutes."]}}